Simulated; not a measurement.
{"formula": "Rb5AuBr4", "space_group": "I4/mmm", "property": "band gap", "method": {"name": "HSE06, without phonons or spin–orbit coupling, but for the values that name the coupling", "program": "dft", "known_error": "In our tests on 150 semiconductors to which it gave 1 to 4 eV, HSE06 missed the measured gap by 0.3 eV on average, and was up to about 1 eV too narrow in ionic ones."}, "notes": ["The change that spin–orbit coupling makes to the gap is from HSE06 made self-consistent with it.", "Coordinates of k are in the reciprocal axes of the conventional cell."], "values": {"band_gap_eV": 3.44, "gap_type": "direct", "valence_top_at": "zone-boundary point k = (0.5, 0, 0.5)", "conduction_bottom_at": "zone-boundary point k = (0.5, 0, 0.5)", "least_direct_gap_eV": 3.44, "band_gap_with_spin_orbit_eV": 3.39, "least_direct_gap_with_spin_orbit_eV": 3.39}, "structure": {"cell": {"a": 4.842, "c": 34.247}, "sites": [["Rb", "2a", 0, 0, 0], ["Rb", "4e", 0, 0, 0.1999], ["Rb", "4e", 0, 0, 0.3997], ["Au", "2b", 0, 0, 0.5], ["Br", "4e", 0, 0, 0.0999], ["Br", "4e", 0, 0, 0.2999]], "relaxed_in": "r²SCAN+rVV10", "starting_structure": "a calculated one from the Alexandria database"}, "ground_state": {"method": "r²SCAN+rVV10", "program": "dft", "energy_above_hull_meV_per_atom": 27, "band_gap_eV": 3.2, "band_gap_with_spin_orbit_eV": 3.11, "magnetic_order": "none"}, "run_times": {"this_property": ["HSE06 single point with band energies, 2 runs (10 atoms, 25 k-points): 6 s (bands at 1 k-point) and 20 s (bands at 4 k-points) on 16 vCPUs.", "HSE06+SOC single point with band energies (10 atoms, 25 k-points, bands at 1 k-point): 64 s on 32 vCPUs (Intel Xeon).", "Together these used 41 vCPU-minutes."]}}